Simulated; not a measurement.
{"formula": "Sr3Fe2TiO9", "space_group": "P4/mmm", "property": "band gap", "method": {"name": "HSE06, without phonons or spin–orbit coupling", "program": "dft", "known_error": "In our tests HSE06 and r²SCAN disagreed on which magnets are half-metals, as on Co₂MnSi and Co₂FeSi, and we have no test of one spin's gap against measurement."}, "notes": ["HSE06 exaggerates a metal's splitting of the spins, and can make a half-metal of one that really has no such gap, or no moments.", "The calculation keeps the crystal's symmetry, so it could miss a gap that needs orbitals or charges to order, or atoms to pair.", "The remaining notes are on the crystal's structure and ground state.", "r²SCAN+U can choose the wrong magnetic order, or give one to a crystal that really has none."], "caution": "The crystal's structure or ground state is in some doubt; see the notes after the results.", "structure": {"cell": {"a": 3.875, "c": 11.594}, "sites": [["Sr", "1a", 0, 0, 0], ["Sr", "2g", 0, 0, 0.3294], ["Fe", "2h", 0.5, 0.5, 0.1655], ["Ti", "1d", 0.5, 0.5, 0.5], ["O", "1c", 0.5, 0.5, 0], ["O", "2e", 0, 0.5, 0.5], ["O", "2h", 0.5, 0.5, 0.3309], ["O", "4i", 0, 0.5, 0.1652]], "relaxed_in": "r²SCAN+U (U = 2.5 eV on Fe and 1.4 eV on Ti)", "starting_structure": "a calculated one, made by putting other elements into a structure from the Materials Project or the Crystallography Open Database and relaxing it with the learned potential PET-OMat"}, "values": {"band_gap_eV": 0.0, "gap_of_one_spin_eV": 1.87, "sizes_of_the_largest_moments_within_atomic_spheres_μB": {"Fe": 3.53}}, "ground_state": {"method": "r²SCAN+U", "program": "dft", "energy_above_hull_meV_per_atom": 5, "band_gap_eV": 0.0, "magnetic_order": "ferromagnetic"}, "notes_on_the_results": {"notes": ["It is a half-metal in HSE06: the minority spin has a gap of 1.87 eV, with the Fermi level about 0.7 eV above the gap's lower edge.", "In r²SCAN+U it is a half-metal too.", "The remaining notes are on the crystal's structure and ground state.", "The Fe ions lie on a symmetry axis and, by a rough count from the net moment, may have their d level partly filled, and no run started from a Jahn–Teller distortion that alternates from ion to ion. So r²SCAN+U could have missed a gap that needs such a distortion, or an order of the orbitals or charges.", "The crystal comes out as a metal with its U, which suits insulators: a U favours moments, and an order of charges or orbitals that would open a gap can be missed."]}, "run_times": {"this_property": ["HSE06 single point with band energies, 2 runs (15 atoms, 147 k-points, bands at 5 k-points, spin-polarised): 59 to 77 s each on 16 vCPUs.", "PBEsol+U single point, 6 runs (15 atoms, 16 k-points, spin-polarised): 5 to 20 s each on 4 vCPUs, summing to 58 s.", "PBEsol+U search for the lowest filling of the orbitals (15 atoms, 16 k-points, spin-polarised, light settings): 2 s on 4 vCPUs (AMD EPYC 9R45).", "Together these used 40 vCPU-minutes."]}}